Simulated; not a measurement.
{"formula": "BaAg2SnSe4", "space_group": "I222", "property": "self-trapping of a carrier as a small polaron", "of": {"carrier": "electron"}, "method": {"name": "r²SCAN+rVV10 supercell at one k-point, searched from several distortions in PBEsol, with the carrier's self-interaction avoided by taking its energy from an orbital of the distorted, neutral cell and its forces from a run with a twentieth of it, and corrected for the cell's size", "program": "VASP 6.6.1, with our DFT code for the permittivities, and pydefect 0.10.1 for the correction", "known_error": "In 34 cases in oxides and halides, of which only three were free holes, it agreed with measurement on whether a carrier traps itself."}, "notes": ["A starting distortion around a single atom was calculated for Sn, and for no other element.", "The values leave out spin–orbit coupling.", "The remaining notes are on the crystal's structure and ground state.", "r²SCAN+rVV10 puts Cu's and Ag's filled d levels too high, so such a compound's gap is typically 0.6 to 1.1 eV too narrow, and can close."], "structure": {"cell": {"a": 7.14, "b": 7.463, "c": 8.339}, "sites": [["Ag", "4i", 0, 0, 0.3208], ["Ba", "2b", 0.5, 0, 0], ["Sn", "2d", 0, 0.5, 0], ["Se", "8k", 0.205, 0.3019, 0.1738]], "relaxed_in": "r²SCAN+rVV10", "starting_structure": "a measured one from the Crystallography Open Database"}, "values": {"trapping_energy_eV": 0.0}, "ground_state": {"method": "r²SCAN+rVV10", "program": "our DFT code", "energy_above_hull_meV_per_atom": 0, "magnetic_order": "none"}, "notes_on_the_results": {"notes": ["The supercell has 48 atoms, and its images lie 11.2 Å apart. In that cell, at one mean-value k-point, away from Γ, VASP relaxed one starting distortion with PBEsol, and then with r²SCAN+rVV10 the lowest that stayed localised. In r²SCAN+rVV10, at that k-point, the undistorted cell's lowest empty orbital is 48% on Se, 35% on Sn, 11% on Ag and 6% on Ba, counting only what lies within spheres about the atoms, which would miss much of it if it is s-like. The electron's level is the energy of the lowest empty orbital of the distorted, neutral cell.", "A localised electron is only metastable, and costs 0.09 eV more than a free one at the conduction-band bottom. So the trapping energy is given as 0, though that cost is within this method's error. Its level lies 0.40 eV below that edge, and the distortion costs 0.49 eV.", "26% of its orbital is on one Sn, with 54% in all on four Se nearby. The Sn's 4 bonds to Se, of 2.54 Å, lengthen by 0.14 Å.", "These energies already include pydefect's correction for the cell's small size, mostly for the ions' polarisation beyond it. It lowers the electron's energy by 0.10 eV and deepens its level by 0.20 eV, but those parts depend on the supercell, and only the totals belong to the crystal. The correction uses a high-frequency permittivity of 6.3 to 8.0 by axis, and a static permittivity of 10.6 to 14.5 by axis."]}, "run_times": {"this_property": ["Our DFT code, r²SCAN single point, 2 runs (8 atoms): 7 s (45 k-points) and 13 s (192 k-points) on 4 vCPUs (AMD EPYC).", "Our DFT code, r²SCAN single point with band energies, 2 runs (8 atoms, 108 k-points): 13 s (bands at 8 k-points) and 33 s (bands at 95 k-points) on 4 vCPUs (AMD EPYC).", "Our DFT code, r²SCAN DFPT Γ-point phonons, permittivity and Born charges with their ground state (8 atoms, 192 k-points, 8×8×8 k-mesh for the density and further k-points of its own for the field's response): 1.9 min on 16 vCPUs (AMD EPYC).", "pydefect, finite-size charge corrections, 2 runs: 3 s each on 4 vCPUs (AMD EPYC)."]}}